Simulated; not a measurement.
{"material": "amorphous Y₂O₃ on monolayer MoTe₂", "family": "amorphous insulators on monolayer channels", "design": {"channel": "MoTe2", "host": "Y", "guest": null, "share": 0.2, "nitrogen": 0}, "what": "one periodic stack of amorphous Y₂O₃ and monolayer MoTe₂, with two interfaces", "formula": "Mo12Y54H8O85Te24", "method": "A stack is periodic, with one perfect trigonal prismatic sheet of 12 formula units between the two faces of a film of the insulator. The film was melted and quenched alone by the learned potential PET-MAD, with every mass set to 25 u, and four hydrogens on each face, which extra anions balance (two H₂O in an oxide). Restraints kept it within 21 Å, the anions apart, and each hydrogen on an anion near its face. That potential, with D3's dispersion, laid the sheet on the film and set the stack's height. Then r²SCAN+rVV10 relaxed its atoms for up to about eight steps at Γ, and r²SCAN at one other k-point lined up the sheet and the film's middle by the potentials at their atoms. The insulator's edges are medians over 6 cells of the glass alone, which PET-MAD quenched and r²SCAN relaxed. They are from PBE0 with 1/ε∞ of exact exchange, in one snapshot of PET-MAD's zero-point and 300 K vibrations. The sheet is cut from the 2H crystal, as r²SCAN+rVV10 relaxes that. Its edges are the free sheet's in HSE06, each moved as spin–orbit coupling moves r²SCAN's. The code is our DFT code, but for the crystal, the spin–orbit shifts and the glass's ε∞, which are VASP's.", "check_against_measurements": {"summary": "This method failed its check, against 20 barriers for holes by photoemission on MoS₂ and WS₂ of one or more layers. A change of insulator was 1.31 eV off (root mean square), where 0.5 was allowed and predicting no change gives 1.28. The values were 1.0 eV off, and the worst, one each of TiO₂ and ZnO, 2.5 eV. Three changes of channel on silica were 0.95 eV off, against 0.57. Six conduction edges by internal photoemission were from 0.4 eV too low to 1.4 eV too high. These figures are from before hydrogen was tethered to the anions in the melt. The channel's gap, which the barrier for electrons subtracts, is unchecked, as are the density, the permittivity and the bonds.", "properties": {}}, "caveats": ["The barriers rest on the dipoles of the film's faces, which the potential and the assumed amount of hydrogen set, and the standard errors leave that out. The potential feels no long-range field, and nothing keeps a film unpolarised. So a stack's barriers are for the film's middle, between faces whose own can differ by 2 eV. An insulator that is grown on a sheet may meet it quite differently, and its screening of the sheet's gap isn't included.", "A stack has a gap if r²SCAN gives it over 0.3 eV at its one k-point. The others are averaged in, and the mean is unsound if they are the majority.", "By our own rule, a cell is partly crystallised if its cations' strongest Bragg peak is over half a perfect crystal's. Glassy ones have 0.15 to 0.4 of it, and some lie between.", "The hybrid's gaps of these glasses can miss those of real films by about 2 eV either way. Silica's is 9.9 eV against a measured 8.9 (Afanas'ev and Stesmans, 2000).", "The quick quench leaves defects in some films, such as molecules of water, or silicon with under four anions."], "this_stack": {"electron_barrier_ev": 2.755, "hole_barrier_ev": 1.335, "r2scan_gap_at_one_k_point_ev": 1.207}, "mean_of_all_stacks": {"electron_barrier_ev": 2.704, "hole_barrier_ev": 1.387, "percent_with_a_gap": 100.0}, "partly_crystallised": false, "strongest_bragg_peak_of_the_cations": 0.332, "closest_pair_across_without_hydrogen": {"atoms": "Te–O", "angstrom": 2.7}, "hydrogens_on_no_anion": 0, "oxygens_with_two_or_more_hydrogens": 0, "quench_ps": 14.7, "structure_from_learned_potential": {"lattice_angstrom": [[12.271, 0.0, 0.0], [-6.135, 10.627, 0.0], [0.0, 0.0, 25.2]], "sites_fractional": [["Mo", 0.1667, 0.6619, 0.0642], ["Te", 0.833, 0.3293, 0.9927], ["Te", 0.8348, 0.3282, 0.1348], ["Mo", 0.3335, 0.9972, 0.0637], ["Te", 0.0041, 0.6628, 0.9924], ["Te", 0.0027, 0.663, 0.1367], ["Mo", 0.1673, 0.1638, 0.0631], ["Te", 0.8352, 0.8292, 0.9923], ["Te", 0.8342, 0.8291, 0.1344], ["Mo", 0.3332, 0.4931, 0.0627], ["Te", 0.0011, 0.1605, 0.9899], ["Te", 0.0002, 0.1626, 0.1341], ["Mo", 0.5007, 0.83, 0.063], ["Te", 0.1673, 0.4957, 0.9924], ["Te", 0.1624, 0.4896, 0.132], ["Mo", 0.4987, 0.3262, 0.0631], ["Te", 0.1665, 0.996, 0.9922], ["Te", 0.1665, 0.9965, 0.1346], ["Mo", 0.6687, 0.6633, 0.0631], ["Te", 0.3341, 0.328, 0.9908], ["Te", 0.3345, 0.3289, 0.135], ["Mo", 0.8356, 0.9965, 0.0626], ["Te", 0.5005, 0.662, 0.9919], ["Te", 0.5004, 0.6621, 0.133], ["Mo", 0.6657, 0.1629, 0.063], ["Te", 0.3329, 0.83, 0.9927], ["Te", 0.3338, 0.8294, 0.1346], ["Mo", 0.839, 0.498, 0.0644], ["Te", 0.4987, 0.1606, 0.991], ["Te", 0.5003, 0.1622, 0.1349], ["Mo", 0.0013, 0.8278, 0.0639], ["Te", 0.6677, 0.4944, 0.9939], ["Te", 0.669, 0.4951, 0.133], ["Mo", 0.9978, 0.3248, 0.0614], ["Te", 0.6678, 0.9962, 0.9918], ["Te", 0.6692, 0.9977, 0.133], ["Y", 0.6618, 0.4817, 0.3359], ["Y", 0.1943, 0.2764, 0.73], ["O", 0.8409, 0.4164, 0.6822], ["O", 0.9693, 0.1, 0.8376], ["O", 0.9811, 0.6976, 0.7254], ["O", 0.1587, 0.5596, 0.34], ["Y", 0.535, 0.7801, 0.5057], ["O", 0.8795, 0.5817, 0.5196], ["O", 0.1588, 0.7821, 0.288], ["O", 0.7977, 0.2424, 0.518], ["Y", 0.4982, 0.4412, 0.6676], ["O", 0.1632, 0.7802, 0.5385], ["O", 0.3294, 0.2371, 0.6806], ["O", 0.8315, 0.4812, 0.3814], ["Y", 0.2255, 0.557, 0.7914], ["O", 0.5137, 0.12, 0.4689], ["Y", 0.1198, 0.9047, 0.5834], ["Y", 0.74, 0.7337, 0.6296], ["Y", 0.3025, 0.8533, 0.8534], ["O", 0.3165, 0.5669, 0.5724], ["O", 0.3976, 0.7092, 0.7518], ["Y", 0.2215, 0.2064, 0.6033], ["Y", 0.261, 0.2513, 0.3316], ["Y", 0.7883, 0.5233, 0.7319], ["Y", 0.1973, 0.7659, 0.7139], ["O", 0.8324, 0.8803, 0.6897], ["O", 0.442, 0.6609, 0.323], ["Y", 0.0036, 0.6242, 0.3359], ["O", 0.6096, 0.2835, 0.3478], ["Y", 0.8709, 0.9341, 0.5049], ["O", 0.6059, 0.5157, 0.7527], ["O", 0.783, 0.9121, 0.3338], ["O", 0.927, 0.4615, 0.2806], ["O", 0.9575, 0.2601, 0.3088], ["O", 0.4936, 0.0589, 0.702], ["O", 0.5931, 0.3268, 0.8647], ["Y", 0.0147, 0.4017, 0.6771], ["O", 0.3867, 0.8684, 0.3448], ["O", 0.4502, 0.3956, 0.3628], ["Y", 0.1617, 0.1361, 0.4564], ["O", 0.3681, 0.2727, 0.4825], ["O", 0.0671, 0.0275, 0.6281], ["O", 0.5217, 0.7808, 0.4172], ["Y", 0.2991, 0.7166, 0.4057], ["Y", 0.0232, 0.8953, 0.702], ["Y", 0.7992, 0.3034, 0.334], ["O", 0.5202, 0.588, 0.4855], ["O", 0.4631, 0.9861, 0.8092], ["O", 0.4289, 0.3689, 0.5852], ["O", 0.9414, 0.7561, 0.6204], ["Y", 0.1173, 0.0309, 0.8257], ["O", 0.8881, 0.071, 0.5683], ["O", 0.3533, 0.4706, 0.7158], ["O", 0.7023, 0.9727, 0.4911], ["Y", 0.9997, 0.7245, 0.8175], ["Y", 0.0449, 0.7669, 0.4633], ["O", 0.3318, 0.0627, 0.564], ["O", 0.9413, 0.8615, 0.795], ["Y", 0.3524, 0.6235, 0.6589], ["O", 0.8579, 0.6503, 0.8863], ["Y", 0.5085, 0.2539, 0.5416], ["O", 0.1746, 0.7101, 0.7996], ["O", 0.2468, 0.8686, 0.4294], ["O", 0.5236, 0.8595, 0.2516], ["O", 0.5499, 0.6504, 0.6664], ["Y", 0.4747, 0.5801, 0.3975], ["O", 0.0334, 0.8113, 0.3774], ["Y", 0.3141, 0.7566, 0.2724], ["O", 0.8663, 0.2297, 0.6343], ["Y", 0.7871, 0.44, 0.8826], ["Y", 0.1761, 0.6049, 0.5309], ["Y", 0.4862, 0.3658, 0.81], ["Y", 0.5369, 0.9123, 0.7317], ["Y", 0.3451, 0.4368, 0.5165], ["O", 0.223, 0.9239, 0.6608], ["O", 0.1854, 0.9454, 0.7625], ["Y", 0.3564, 0.9356, 0.5001], ["Y", 0.9001, 0.1058, 0.3636], ["O", 0.0314, 0.0818, 0.7326], ["Y", 0.7035, 0.5969, 0.4858], ["Y", 0.0894, 0.4307, 0.2689], ["Y", 0.3567, 0.1066, 0.7315], ["O", 0.0885, 0.4386, 0.8577], ["O", 0.5741, 0.5081, 0.2597], ["O", 0.1264, 0.2465, 0.3905], ["Y", 0.8894, 0.5596, 0.6049], ["O", 0.3459, 0.7507, 0.4892], ["O", 0.1724, 0.5802, 0.7013], ["O", 0.2093, 0.0714, 0.2893], ["O", 0.153, 0.2577, 0.5288], ["Y", 0.6914, 0.1204, 0.4484], ["O", 0.6463, 0.8451, 0.7789], ["Y", 0.8509, 0.8038, 0.376], ["Y", 0.5337, 0.6488, 0.7604], ["O", 0.3762, 0.8111, 0.6656], ["O", 0.7019, 0.08, 0.3641], ["Y", 0.6971, 0.2043, 0.6816], ["Y", 0.9881, 0.2879, 0.5558], ["O", 0.4099, 0.5086, 0.8269], ["Y", 0.2298, 0.9351, 0.3491], ["O", 0.0712, 0.6072, 0.4336], ["Y", 0.4077, 0.5438, 0.2562], ["O", 0.7069, 0.5364, 0.6433], ["O", 0.2904, 0.517, 0.4381], ["O", 0.6431, 0.3887, 0.4794], ["O", 0.2923, 0.2073, 0.7947], ["O", 0.8626, 0.7691, 0.4608], ["O", 0.7896, 0.2667, 0.8669], ["Y", 0.9375, 0.257, 0.8231], ["O", 0.3244, 0.686, 0.8708], ["Y", 0.918, 0.0783, 0.6539], ["O", 0.0322, 0.4937, 0.5971], ["O", 0.7121, 0.7646, 0.5475], ["Y", 0.5868, 0.88, 0.3389], ["O", 0.0505, 0.4224, 0.4924], ["O", 0.148, 0.8893, 0.869], ["O", 0.8782, 0.283, 0.4115], ["Y", 0.4204, 0.9843, 0.6236], ["Y", 0.4808, 0.2524, 0.4157], ["Y", 0.8681, 0.433, 0.4647], ["O", 0.7591, 0.1547, 0.7638], ["O", 0.5947, 0.1812, 0.6035], ["O", 0.8384, 0.6636, 0.3062], ["O", 0.0756, 0.3575, 0.7577], ["Y", 0.0993, 0.4095, 0.4082], ["O", 0.5011, 0.9283, 0.5565], ["O", 0.2438, 0.3752, 0.2763], ["Y", 0.8446, 0.9611, 0.7771], ["O", 0.8624, 0.5134, 0.8075], ["O", 0.6736, 0.6185, 0.3953], ["O", 0.9476, 0.0137, 0.4268], ["O", 0.56, 0.2701, 0.756], ["Y", 0.6231, 0.1776, 0.8158], ["O", 0.2823, 0.1206, 0.3916], ["O", 0.1094, 0.2796, 0.6469], ["O", 0.0775, 0.9637, 0.5076], ["Y", 0.7006, 0.0721, 0.5734], ["O", 0.2677, 0.5903, 0.2292], ["O", 0.6736, 0.008, 0.6603], ["H", 0.1807, 0.0445, 0.2537], ["H", 0.8435, 0.6932, 0.2706], ["H", 0.6234, 0.5182, 0.2283], ["H", 0.5729, 0.9187, 0.2245], ["H", 0.4054, 0.5302, 0.8631], ["H", 0.1125, 0.472, 0.893], ["H", 0.3942, 0.6936, 0.891], ["H", 0.8569, 0.7121, 0.9093]]}, "structure_after_r2scan": {"lattice_angstrom": [[12.271, 0.0, 0.0], [-6.135, 10.627, 0.0], [0.0, 0.0, 25.2]], "sites_fractional": [["Mo", 0.1732, 0.6749, 0.0689], ["Te", 0.8383, 0.3301, 0.9931], ["Te", 0.8381, 0.3269, 0.1414], ["Mo", 0.3525, 0.9972, 0.068], ["Te", 0.0119, 0.6637, 0.9943], ["Te", 0.0075, 0.6625, 0.1435], ["Mo", 0.1718, 0.1783, 0.0676], ["Te", 0.8409, 0.8293, 0.9933], ["Te", 0.8386, 0.828, 0.1411], ["Mo", 0.352, 0.4949, 0.0673], ["Te", 0.0059, 0.1598, 0.9914], ["Te", 0.0037, 0.1608, 0.1414], ["Mo", 0.4928, 0.8169, 0.0671], ["Te", 0.1702, 0.4934, 0.0023], ["Te", 0.1648, 0.4871, 0.1319], ["Mo", 0.4906, 0.3142, 0.0671], ["Te", 0.1721, 0.9973, 0.0018], ["Te", 0.1714, 0.9965, 0.1337], ["Mo", 0.6731, 0.6765, 0.0663], ["Te", 0.3387, 0.3295, 0.9929], ["Te", 0.3397, 0.3296, 0.1418], ["Mo", 0.8541, 0.9955, 0.0666], ["Te", 0.5047, 0.6623, 0.9931], ["Te", 0.5069, 0.6636, 0.1399], ["Mo", 0.6707, 0.1782, 0.0664], ["Te", 0.3382, 0.8305, 0.9943], ["Te", 0.3398, 0.8296, 0.1414], ["Mo", 0.8579, 0.497, 0.0681], ["Te", 0.5024, 0.1612, 0.9925], ["Te", 0.5059, 0.1635, 0.1418], ["Mo", 0.9926, 0.8138, 0.0678], ["Te", 0.6737, 0.4945, 0.0025], ["Te", 0.6751, 0.4958, 0.1315], ["Mo", 0.9857, 0.3079, 0.0653], ["Te", 0.6731, 0.9974, 0.0005], ["Te", 0.6748, 0.9993, 0.1314], ["Y", 0.6613, 0.4824, 0.3347], ["Y", 0.1928, 0.2764, 0.7292], ["O", 0.839, 0.416, 0.6807], ["O", 0.9679, 0.1004, 0.8358], ["O", 0.9783, 0.6962, 0.7238], ["O", 0.1605, 0.5617, 0.3372], ["Y", 0.5348, 0.7809, 0.5045], ["O", 0.8785, 0.5809, 0.5187], ["O", 0.1601, 0.7799, 0.2877], ["O", 0.7963, 0.2421, 0.517], ["Y", 0.4962, 0.4425, 0.6652], ["O", 0.161, 0.7786, 0.5382], ["O", 0.3295, 0.2392, 0.6795], ["O", 0.8312, 0.481, 0.3803], ["Y", 0.2242, 0.5566, 0.7897], ["O", 0.5099, 0.12, 0.4679], ["Y", 0.1192, 0.9057, 0.5823], ["Y", 0.7387, 0.7342, 0.6283], ["Y", 0.2975, 0.8539, 0.8498], ["O", 0.3121, 0.5633, 0.5715], ["O", 0.3952, 0.7102, 0.751], ["Y", 0.2213, 0.2078, 0.6026], ["Y", 0.255, 0.2462, 0.3315], ["Y", 0.7844, 0.523, 0.7293], ["Y", 0.1951, 0.7652, 0.7126], ["O", 0.8322, 0.8814, 0.6885], ["O", 0.4378, 0.6615, 0.3214], ["Y", 0.0025, 0.6239, 0.3345], ["O", 0.6079, 0.2842, 0.3469], ["Y", 0.8689, 0.9328, 0.5039], ["O", 0.6027, 0.5152, 0.7498], ["O", 0.7808, 0.9122, 0.3332], ["O", 0.9252, 0.4599, 0.2791], ["O", 0.9599, 0.2643, 0.3112], ["O", 0.4927, 0.0599, 0.7009], ["O", 0.5875, 0.3251, 0.8632], ["Y", 0.0125, 0.4007, 0.676], ["O", 0.3847, 0.8674, 0.3461], ["O", 0.4464, 0.398, 0.3578], ["Y", 0.1605, 0.1355, 0.4564], ["O", 0.3672, 0.2746, 0.4803], ["O", 0.067, 0.0285, 0.627], ["O", 0.5193, 0.7795, 0.4162], ["Y", 0.2957, 0.7148, 0.4063], ["Y", 0.0222, 0.8948, 0.7003], ["Y", 0.7971, 0.303, 0.3339], ["O", 0.5182, 0.5875, 0.4839], ["O", 0.4608, 0.9881, 0.8073], ["O", 0.4269, 0.3685, 0.5833], ["O", 0.9402, 0.7577, 0.6191], ["Y", 0.1147, 0.0306, 0.8234], ["O", 0.8864, 0.0697, 0.5674], ["O", 0.3507, 0.4715, 0.7146], ["O", 0.7018, 0.973, 0.4896], ["Y", 0.996, 0.7233, 0.8161], ["Y", 0.0428, 0.7653, 0.4626], ["O", 0.3301, 0.0628, 0.5628], ["O", 0.9383, 0.8597, 0.7943], ["Y", 0.3498, 0.6234, 0.6572], ["O", 0.8665, 0.6493, 0.8899], ["Y", 0.5064, 0.2529, 0.54], ["O", 0.1683, 0.7064, 0.7982], ["O", 0.2435, 0.8671, 0.4294], ["O", 0.5206, 0.8709, 0.2523], ["O", 0.5481, 0.6512, 0.6649], ["Y", 0.4737, 0.5808, 0.3967], ["O", 0.0322, 0.8095, 0.3763], ["Y", 0.3138, 0.7487, 0.2752], ["O", 0.8643, 0.2283, 0.6332], ["Y", 0.7807, 0.4385, 0.8815], ["Y", 0.1733, 0.6029, 0.5298], ["Y", 0.4836, 0.365, 0.8069], ["Y", 0.5353, 0.9129, 0.7304], ["Y", 0.3426, 0.4364, 0.5147], ["O", 0.2227, 0.9262, 0.6604], ["O", 0.1843, 0.9407, 0.7626], ["Y", 0.3542, 0.9348, 0.4996], ["Y", 0.8971, 0.1047, 0.3639], ["O", 0.034, 0.0796, 0.7324], ["Y", 0.7012, 0.5957, 0.4848], ["Y", 0.0879, 0.4299, 0.2685], ["Y", 0.3534, 0.1048, 0.7296], ["O", 0.0939, 0.4346, 0.8578], ["O", 0.5795, 0.5149, 0.2575], ["O", 0.1239, 0.2443, 0.3909], ["Y", 0.8896, 0.5614, 0.6039], ["O", 0.3445, 0.7497, 0.4891], ["O", 0.1708, 0.5797, 0.7001], ["O", 0.2082, 0.0683, 0.2886], ["O", 0.1516, 0.2559, 0.528], ["Y", 0.6884, 0.1205, 0.4481], ["O", 0.645, 0.8451, 0.7766], ["Y", 0.8504, 0.8041, 0.3752], ["Y", 0.532, 0.6491, 0.7582], ["O", 0.374, 0.811, 0.6645], ["O", 0.7004, 0.0815, 0.3634], ["Y", 0.6958, 0.2044, 0.6804], ["Y", 0.9873, 0.2873, 0.5548], ["O", 0.4092, 0.5094, 0.825], ["Y", 0.2302, 0.9334, 0.349], ["O", 0.072, 0.6054, 0.4325], ["Y", 0.4047, 0.5338, 0.259], ["O", 0.7056, 0.5371, 0.6416], ["O", 0.2879, 0.5168, 0.4361], ["O", 0.6413, 0.3879, 0.477], ["O", 0.2902, 0.2061, 0.7926], ["O", 0.8604, 0.7672, 0.4596], ["O", 0.7885, 0.2693, 0.8659], ["Y", 0.9363, 0.2575, 0.8221], ["O", 0.3195, 0.6872, 0.8706], ["Y", 0.9186, 0.0782, 0.6527], ["O", 0.0299, 0.492, 0.5958], ["O", 0.7097, 0.7637, 0.5462], ["Y", 0.5852, 0.8818, 0.3391], ["O", 0.0491, 0.4203, 0.4911], ["O", 0.1446, 0.8891, 0.8686], ["O", 0.875, 0.2819, 0.4113], ["Y", 0.4196, 0.9847, 0.6226], ["Y", 0.4791, 0.2526, 0.4147], ["Y", 0.8661, 0.4316, 0.4641], ["O", 0.7579, 0.1553, 0.763], ["O", 0.5932, 0.1814, 0.6024], ["O", 0.8383, 0.6633, 0.3052], ["O", 0.073, 0.3568, 0.7565], ["Y", 0.0963, 0.4082, 0.4066], ["O", 0.5006, 0.9298, 0.5549], ["O", 0.2358, 0.3679, 0.2758], ["Y", 0.8428, 0.9601, 0.7757], ["O", 0.8526, 0.5132, 0.8064], ["O", 0.6718, 0.6171, 0.3942], ["O", 0.9451, 0.0109, 0.4256], ["O", 0.5583, 0.2706, 0.7542], ["Y", 0.6214, 0.1788, 0.8138], ["O", 0.2808, 0.12, 0.391], ["O", 0.1075, 0.2785, 0.6464], ["O", 0.0753, 0.961, 0.5061], ["Y", 0.6996, 0.0722, 0.5726], ["O", 0.2741, 0.5876, 0.2259], ["O", 0.6699, 0.0071, 0.6591], ["H", 0.1829, 0.0381, 0.253], ["H", 0.848, 0.6964, 0.27], ["H", 0.6416, 0.5481, 0.2297], ["H", 0.5721, 0.9364, 0.2278], ["H", 0.4027, 0.5302, 0.8613], ["H", 0.1224, 0.4762, 0.8916], ["H", 0.3977, 0.7009, 0.8856], ["H", 0.881, 0.7173, 0.9131]]}, "definitions": "The barrier for holes is the channel's valence edge less the insulator's, and that for electrons is the insulator's conduction edge less the channel's. By our own rule, the glass's valence edge passes over one filled level for every 20 anions, which in oxides usually puts it 0.2 to 0.7 eV under the highest, and with nitrogen can put it further. Its conduction edge passes over up to as many empty levels that are spread over fewer than ten atoms.", "run_times": ["r²SCAN and HSE06 on the channel in our DFT code, 2 runs (3 to 12 atoms): 17 to 235 s each on 16 vCPUs (AMD EPYC, Intel Xeon).", "melt, quench and vibrations of the glass with PET-MAD, 6 runs (100 atoms): 794 to 1,457 s each on 4 vCPUs (AMD EPYC, Intel Xeon).", "r²SCAN relaxation of the glass in our DFT code, 6 runs (100 atoms): 71 to 793 s each on 16 vCPUs (AMD EPYC, Intel Xeon).", "levels of the glass in our DFT code, once with HSE06 and twice with dielectric-dependent PBE0, 6 runs (100 atoms): 268 to 374 s each on 16 vCPUs (AMD EPYC, Intel Xeon).", "melt and quench of the film with PET-MAD, 16 runs (147 atoms): 976 to 3,776 s each on 4 vCPUs (AMD EPYC, Intel Xeon).", "relaxation of the sheet on the film with PET-MAD and D3, 16 runs (183 atoms): 474 to 769 s each on 4 vCPUs (AMD EPYC).", "r²SCAN+rVV10 relaxation of the stack in our DFT code, 15 runs (183 atoms): 103 to 216 s each on 16 vCPUs (AMD EPYC, Intel Xeon).", "r²SCAN+rVV10 relaxation of the stack in our DFT code, with no result as it stopped with an error, 2 runs: 3,392 to 3,500 s each on 16 vCPUs (AMD EPYC)."]}